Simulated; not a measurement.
{"formula": "C8H18N2NiP2S2", "space_group": "P2_1/c", "property": "refractive index and optical absorption", "method": {"name": "r²SCAN+rVV10 by independent particles, moved to HSE06's gap, without excitons, local fields, phonons or spin–orbit coupling", "program": "dft", "known_error": "In our tests on three crystals of molecules or rare-gas atoms the refractive index was 6 to 9% too high, partly because their relaxed cells are denser than the measured ones."}, "notes": ["The onsets rest on HSE06's gap, which is too narrow in such crystals, and leave out excitons, which lower a real edge and so take back much of that error, or reverse it. In our two tests, that gap lay 0.3 and 0.4 eV above the measured edge of absorption.", "The remaining notes are on the crystal's structure and ground state.", "In a crystal of molecules, the gap in r²SCAN+rVV10 was typically 35 to 45% narrower than by G₀W₀ in our tests."], "caution": "Some of these results are doubtful; see the notes after them.", "structure": {"cell": {"a": 6.24, "b": 6.858, "c": 17.321, "beta": 111.61}, "sites": [["N", "4e", 0.2027, 0.1333, 0.968], ["H", "4e", 0.0794, 0.022, 0.5681], ["H", "4e", 0.1167, 0.5449, 0.3125], ["H", "4e", 0.1187, 0.0284, 0.675], ["H", "4e", 0.1197, 0.615, 0.7085], ["H", "4e", 0.1508, 0.5977, 0.9027], ["H", "4e", 0.16, 0.1118, 0.2621], ["H", "4e", 0.4983, 0.2538, 0.7258], ["H", "4e", 0.5089, 0.2398, 0.6241], ["H", "4e", 0.4761, 0.5286, 0.3275], ["Ni", "2a", 0, 0, 0], ["C", "4e", 0.036, 0.1007, 0.6151], ["C", "4e", 0.0688, 0.0382, 0.203], ["C", "4e", 0.3408, 0.2086, 0.9465], ["C", "4e", 0.4493, 0.1745, 0.1653], ["P", "4e", 0.1385, 0.1507, 0.1206], ["S", "4e", 0.4722, 0.6868, 0.0842]], "relaxed_in": "r²SCAN+rVV10", "starting_structure": "a measured one from the Crystallography Open Database"}, "values": {"refractive_index_at_long_wavelengths": 1.79, "electronic_permittivity": 3.2, "refractive_index_at_589_nm": 1.83, "refractive_index_at_589_nm_by_polarisation": {"at 46° from c": 1.75, "along b": 1.75, "at 24° from a": 1.98}, "birefringence_at_long_wavelengths": 0.216, "birefringence_at_589_nm": 0.235, "abbe_number": 27, "onset_of_direct_absorption_at_1_per_μm_eV": 4.14, "onset_above_band_gap_eV": 0.1, "onset_of_direct_absorption_at_10_per_μm_eV": 4.77, "direct_absorption_at_589_nm_per_μm": 0, "efficiency_of_an_ideal_solar_cell_0.5_μm_thick_by_direct_absorption_percent": 0.0}, "ground_state": {"method": "r²SCAN+rVV10", "program": "dft", "energy_above_hull_meV_per_atom": 127, "magnetic_order": "none"}, "notes_on_the_results": {"notes": ["Every transition is moved up by 1.78 eV, which makes the least direct gap 4.04 eV, as in HSE06. That is also its band gap.", "The transition across r²SCAN+rVV10's least direct gap, at Γ, is forbidden or nearly so: its Kane energy 2|p|²/m is under 0.01 eV. The first transition at that point whose mean Kane energy is 1 eV or more lies 1.73 eV higher.", "Some polarisation reaches 1 per μm at 4.11 eV, but from 4.47 to 4.62 eV none does, and only at 4.78 eV do they all. The first polarisation lies nearly perpendicular to the ab plane and the last at 6° from a, 77° apart. In between, the strongest absorption falls back to 0.89 per μm, at 4.58 eV.", "Up to 11 eV, the mean ε₂, smoothed by 0.1 eV, has peaks of 3.1 at 4.9 eV, 1.5 at 5.5 eV, 3.4 at 6.4 eV and 7.9 at 7.0 eV.", "A weaker band lies below the main absorption, and the onset at 1 per μm may be either's.", "The remaining notes are on the crystal's structure and ground state.", "Its volume ends 9% smaller than in the measured structure from which it began. The calculation leaves out thermal and zero-point expansion."]}, "run_times": {"this_property": ["HSE06 single point with band energies (66 atoms, 18 k-points, bands at 8 k-points): 38 s on 32 vCPUs (Intel Xeon).", "r²SCAN+rVV10 single point with independent-particle optics (66 atoms, 24 k-points, 274 bands, k·p interpolation between the k-points): 87 s on 16 vCPUs (Intel Xeon).", "r²SCAN+rVV10 single point with independent-particle optics (66 atoms, 24 k-points, 1 k-point for the optics, 96 empty bands): 53 s on 16 vCPUs (Intel Xeon).", "Together these used 58 vCPU-minutes."]}}